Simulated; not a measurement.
{"formula": "Ca2MnGaO5", "space_group": "Ima2", "property": "pair of antisites", "of": {"defect": "Ga and Mn on each other's sites", "charge": 0}, "method": {"name": "r²SCAN+U (U = 1.7 eV on Mn) supercell, relaxed in a fixed cell", "program": "dft", "known_error": "It wasn't checked against measurement; in our tests larger cells changed it by up to 0.52 eV, and may change it by more where the two atoms aren't neighbours or leave their sites."}, "notes": ["Two nearby atoms of unlike elements, from among Ca, Ga and Mn, were exchanged in a ferromagnetic supercell of 90 atoms that repeats every 11.3 Å, and all atoms were relaxed in the fixed cell.", "The remaining notes are on the crystal's structure and ground state.", "r²SCAN+U can choose the wrong magnetic order, or give one to a crystal that really has none."], "caution": "Some of these results are doubtful; see the notes after them.", "structure": {"cell": {"a": 14.937, "b": 5.555, "c": 5.318}, "sites": [["Ca", "8c", 0.1091, 0.0272, 0], ["Mn", "4a", 0, 0, 0.4882], ["Ga", "4b", 0.25, 0.5678, 0.031], ["O", "4b", 0.25, 0.6228, 0.3836], ["O", "8c", 0.0134, 0.7459, 0.2398], ["O", "8c", 0.1438, 0.0719, 0.4512]], "relaxed_in": "r²SCAN+U (U = 1.7 eV on Mn)", "starting_structure": "a calculated one from the Materials Project"}, "values": {"energy_to_exchange_two_nearby_atoms_eV": 1.05}, "ground_state": {"method": "r²SCAN+U", "program": "dft", "energy_above_hull_meV_per_atom": 0, "magnetic_order": "ferromagnetic", "kind_of_order_is_decided_in_this_method": false}, "notes_on_the_results": {"notes": ["The cheapest pair is Ga–Mn (3.76 Å), whose exchange takes 1.05 eV.", "The mean distance to the atoms that were nearest to each site goes from 1.86 to 1.90 Å with Mn on Ga's site (4 O, which end at 1.83 to 1.98 Å) and from 1.93 to 1.94 Å with Ga on Mn's site (4 O).", "The exchanged atoms' moments: Mn +3.2 μB, against +3.4 on its own site. Each is counted in a sphere whose size follows the atom's shortest bond, so part of a change can come from that.", "With a U, electrons can settle in several states. Those beside the swap weren't fully searched, and no start moved an electron between atoms, so a lower state may have been missed.", "A learned potential (PET-OMat) gave DFT its first guess, and found no other low minimum by pushing the atoms around this pair, leaving aside any in which it goes back. Further pairs were relaxed only with that potential, which puts Ca–Mn (3.18 Å), Ca–Mn (3.35 Å), Ca–Mn (3.07 Å) and 4 more higher, though it can misrank them.", "The remaining notes are on the crystal's structure and ground state.", "The gap depends on the magnetic order: on the k-points of the final runs in r²SCAN+U, an order with opposed spins at +12.6 meV per Mn has a gap of about 1.3 eV, where the given order has none.", "The crystal comes out as a metal with its U, which suits insulators: a U favours moments, and an order of charges or orbitals that would open a gap can be missed."]}, "run_times": {"this_property": ["The learned potential PET-OMat, relaxations of a supercell with an antisite pair (90 atoms, 8 defect positions): 45 s on 16 vCPUs (Intel Xeon).", "r²SCAN+U relaxation in a fixed cell, 2 runs (90 atoms, 16 k-points, spin-polarised, 5 steps): 2.9 to 3.9 min each on 16 vCPUs (AMD EPYC).", "r²SCAN+U single point, 2 runs (spin-polarised): 73 s (18 atoms, 625 k-points) and 1.8 min (90 atoms, 16 k-points) on 16 vCPUs (AMD EPYC).", "r²SCAN+U single point (18 atoms, 80 k-points, spin-polarised): 48 s on 4 vCPUs (AMD EPYC).", "r²SCAN+U single point (90 atoms, 5×5×5 k-mesh, spin-polarised): 13 min on 32 vCPUs (Intel Xeon).", "Together these used 9.6 vCPU-hours.", "Its runs, timed or not, include those on the perfect crystal."]}}